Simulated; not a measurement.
{"formula": "C15H16INO3", "space_group": "P2_1", "property": "effective masses", "method": {"name": "r²SCAN+rVV10 without spin–orbit coupling or phonons, as the bare bands' conductivity masses, averaged over each edge's carriers at 300 K", "program": "The DFT code and BoltzTraP2 26.3.1"}, "notes": ["A carrier's mass is the harmonic mean over directions.", "The distance to the next band is the least at one k-point, among the states within 0.1 eV of the edge.", "A density-of-states mass gives the effective density of states at 300 K, and can lie under the conductivity mass where a band isn't parabolic.", "Spin–orbit coupling on its heavy atoms can change the masses markedly.", "Values are capped at 50 mₑ. A heavier mass is only rough, and the interpolation's noise can make it far too light.", "Coordinates of k are in the reciprocal axes of the conventional cell.", "The remaining notes are on the crystal's structure and ground state.", "In a crystal of molecules, the gap in r²SCAN+rVV10 was typically 35 to 45% narrower than by G₀W₀ in our tests.", "With spin–orbit coupling a gap in r²SCAN+rVV10 is usually too narrow, so it needn't be nearer the real one than the gap without."], "caution": "Some of these results are doubtful; see the notes after them.", "structure": {"cell": {"a": 7.945, "b": 7.37, "c": 12.353, "beta": 99.56}, "sites": [["C", "2a", 0.0007, 0, 0.197], ["C", "2a", 0.1399, 0.383, 0.8669], ["C", "2a", 0.0949, 0.3694, 0.4498], ["C", "2a", 0.1549, 0.3775, 0.562], ["C", "2a", 0.1438, 0.5019, 0.3809], ["C", "2a", 0.1018, 0.0944, 0.1206], ["C", "2a", 0.2661, 0.515, 0.6052], ["C", "2a", 0.2523, 0.6411, 0.4243], ["C", "2a", 0.3149, 0.6478, 0.5367], ["C", "2a", 0.2521, 0.0145, 0.0812], ["C", "2a", 0.3283, 0.9818, 0.584], ["C", "2a", 0.278, 0.179, 0.1566], ["C", "2a", 0.4032, 0.8834, 0.7603], ["C", "2a", 0.3651, 0.1662, 0.2715], ["C", "2a", 0.4282, 0.8057, 0.5795], ["H", "2a", 0.0544, 0.6036, 0.7559], ["H", "2a", 0.0842, 0.2793, 0.9133], ["H", "2a", 0.0109, 0.2599, 0.4165], ["H", "2a", 0.0214, 0.1754, 0.0588], ["H", "2a", 0.116, 0.2758, 0.6162], ["H", "2a", 0.0844, 0.9181, 0.2565], ["H", "2a", 0.0968, 0.4976, 0.2932], ["H", "2a", 0.2294, 0.4637, 0.9243], ["H", "2a", 0.2126, 0.3122, 0.8122], ["H", "2a", 0.2106, 0.9873, 0.5253], ["H", "2a", 0.3151, 0.5167, 0.6925], ["H", "2a", 0.2892, 0.7457, 0.3709], ["H", "2a", 0.2732, 0.0375, -0.0021], ["H", "2a", 0.3067, 0.3007, 0.1143], ["H", "2a", 0.4066, 0.1007, 0.5758], ["H", "2a", 0.4704, 0.3243, 0.4692], ["O", "2a", 0.2866, 0.9827, 0.6938], ["O", "2a", 0.3282, 0.0616, 0.3402], ["O", "2a", 0.4117, 0.8786, 0.8585], ["N", "2a", 0.5027, 0.7899, 0.6955], ["I", "2a", 0.3528, 0.7546, 0.1288]], "relaxed_in": "r²SCAN+rVV10", "starting_structure": "a measured one from the Crystallography Open Database"}, "values": {"electron_mass_mₑ": 8.5, "electron_masses_by_direction_mₑ": {"along b": 4.4, "at 3° from [101]": 8.5, "at 22° from [10−1]": "over 50"}, "electron_density_of_states_mass_mₑ": 7.0, "effective_density_of_conduction_states_at_300_K_per_cm3": 4.7e+20, "conduction_bottom_at": "zone-boundary point k = (0.5, 0, 0)", "distance_to_the_next_conduction_band_eV": 0.0, "hole_mass_mₑ": 14, "hole_masses_by_direction_mₑ": {"along b": 7.2, "at 18° from [101]": 17, "at 7° from [10−1]": 49}, "hole_density_of_states_mass_mₑ": 7.7, "effective_density_of_valence_states_at_300_K_per_cm3": 5.4e+20, "valence_top_at": "Γ", "distance_to_the_next_valence_band_eV": 0.0}, "ground_state": {"method": "r²SCAN+rVV10", "program": "dft", "energy_above_hull_meV_per_atom": 228, "magnetic_order": "none"}, "notes_on_the_results": {"notes": ["Electrons, whose edge lies at the zone-boundary point k = (0.5, 0, 0): 4.38 mₑ along b, 8.51 at 3° from [101] and 170 at 22° from [10−1], with a harmonic mean of 8.53. Their density-of-states mass, with all bands and valleys, is 7.05 mₑ. At the edge's own wavevector, the next band lies 0.12 eV higher. Among the states within 0.1 eV of the edge, that vertical distance falls to zero.", "With spin–orbit coupling the valence top is at a point near k = (0.17, 0, −0.25), so the holes' masses may differ from these.", "The remaining notes are on the crystal's structure and ground state.", "The crystal's relaxation moved far from the starting structure.", "Its volume ends 7% smaller than in the measured structure from which it began. The calculation leaves out thermal and zero-point expansion."], "on_the_method": {"known_error": "We have no test on crystals of molecules or on bands as narrow as its electrons' and holes', whose masses depend strongly on the functional, and whose real carriers often hop as small polarons."}}, "run_times": {"this_property": ["r²SCAN+rVV10 single point with band energies, 4 runs (72 atoms, 18 k-points): from 26 s (bands at 30 k-points) to 4.0 min (bands at 320 k-points) on 16 vCPUs, summing to 8.8 min.", "BoltzTraP2, band interpolation and Boltzmann transport (72 atoms, 11 bands, 169 irreducible k-points): 3 s on 4 vCPUs (Intel Xeon).", "Together these used 2.4 vCPU-hours."]}}